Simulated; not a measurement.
{"film": "amorphous In–Ga–Zn oxide (In:Ga:Zn = 3:1:1)", "defect": "an oxygen vacancy", "series": "Oxygen vacancies in amorphous In–Ga–Zn oxide (In:Ga:Zn = 3:1:1), from site to site", "method": "Plane-wave PAW DFT in our DFT code, at the one k-point (¼, ¼, ¼) and at the film's own fixed lattice. r²SCAN found the structures, with the middle of a smooth cutoff at 330 eV in the searches and then at 540 eV. HSE06, DD-PBE0 and HISS are single points at those structures, at 510 eV. DD-PBE0 has 1/ε∞ = 0.26 of exact exchange, by the film's calculated ε∞, and HISS is a double range-separated hybrid. An even number of electrons was relaxed without spin, and then tested for a lower magnetic state in r²SCAN, but in the hybrids only at saddles with a narrow gap. \"HSE06, relaxed\" is no single point, but has each structure converged again in HSE06. At each charge DFT relaxed starting structures about the site, and for a full shell that stayed there a learned potential proposed more. The lowest form at the site was taken, which needn't be the lowest in the cell. Where hops were searched, it then settled, step by step, into any lower minimum that it reaches with its electrons kept, either over less than 0.2 eV or, if that minimum is no hop away, by a way no higher than its lowest hop. Values are for the settled form unless they say otherwise. A vacancy lies at that O site of the perfect film which is left over when all O are matched to those by the least movement, so it can move while trapped electrons stay on some of the same metals. An ionised one often settles at another site, and its main level then includes that move. Annealing, which wasn't done, would let an ionised one find lower sites and the glass close up further about it, and so raise its levels. A formation energy has the Fermi level at the conduction edge, counts O from ½O₂ and H from ½H₂ at rest, and has Kumagai and Oba's correction for a charge's images. A level (q/q′) is the Fermi level at which those charges tie. Levels are counted from the same method's conduction edge in the perfect cell, with its atoms at rest, so a negative one is in the gap and a positive one in the band. That edge is at Γ, from a 2×2×2 mesh. Electrons that spread over more than a quarter of the atoms are the band's, and give no value. Atoms' shares and charges, lengths and harmonic wavenumbers are r²SCAN's. A free energy adds the ideal gas and three modes for each atom that comes or goes, and no other change in the film's vibrations or edges. To see whether the glass itself had relaxed, each full shell's form was undone, with any missing O put back in the best of up to 25 holes. A form one hop away wasn't, and may include such a gain. It's the end of one of the lowest few hops, and others may end lower. In, Ga and Zn count as bonded to O within 2.65, 2.35 and 2.5 Å, and to H within 2.45, 2.2 and 2.25. A bond to O is broken or made if it passes that by 0.15 Å on both sides. Coordinates are in Å from the O, the vacant site, the H or the middle of two H.", "film's_making": "The film is modelled by 8 cubic, periodic and stoichiometric cells of 168 atoms, with no surface and no hydrogen of their own. A learned potential cooled each from a melt, at 10 K/ps from 1,900 to 700 K, at no pressure. r²SCAN relaxed the cells to zero pressure, though a cube keeps a shear stress of about 1 GPa, and aged them: it put a vacancy (neutral, and +2) or a proton at each O, or a hydride beside each metal atom, relaxed, undid that and relaxed again, and kept any form that was over 0.04 eV lower with no O–O or metal–metal bond. A wider search can still find lower ones. A sputtered or ALD film isn't made so, and its structure may differ.", "known_errors": "At 34 sites r²SCAN's search was repeated with twice the effort and another seed. Of their 60 forms, 49 kept their energy within 0.05 eV. Seven came out lower, by up to 0.4 eV (about 30% of r²SCAN's gap), and four higher, by up to 0.75. Forms in five compositions were relaxed again in cells eight times as large, in r²SCAN at the lower cutoff and with no new search. Some bare vacancies then gave their electrons to the band, and fell by 0.4 to 1.5 eV (30% of r²SCAN's gap or more), so the small cell can hold forms that a film wouldn't. They were all three neutral ones whose filled level lay within 0.3 eV of the conduction edge, three of 13 from there to 0.7, and seven of nine at +1 within 0.6, but none of 13 deeper forms. With electrons kept at the defect, 39 levels moved by 0.05 eV (root mean square; 4% of that gap), and 81 formation energies by 0.06, but 20 others, in which more than five atoms move over 0.5 Å, by 0.18 (15%). At the same structures, 16 r²SCAN levels differed in VASP by 0.04 eV, and 40 formation energies by 0.07 (root mean squares; 3 and 5% of the gap). From each method's conduction edge, 29 levels lay on average 0.57 eV higher in r²SCAN than in the RPA with G₀W₀'s edge, and 0.40 higher in HSE06 (19 and 14% of G₀W₀'s gap). DD-PBE0's and HISS's differed from the RPA's by 2 and 5% of it (root mean squares), though their gaps are 17% wider. Where the ionised vacancy barely stays at its site, how far it settles depends on the search. ", "lab_check": "We found no measured thermodynamic level or formation energy of this defect in an amorphous film, so those and their trends with composition are unchecked. In crystalline ZnO, each method makes the vacancy deep, with no stable +1 charge, as is observed. Its filled level's depth there was 32% (1.0 eV) less than its absorption peak's energy in HSE06, which misses our bar of 0.8 eV, and 9 to 11% less in DD-PBE0 and HISS. With no bar set, 53 neutral vacancies' filled levels in amorphous InGaZnO₄ were compared with the mean optical depths of states in two sorts of transistor, which were put down to vacancies only by comparison with DFT. On average HSE06's were 17 and 31% too shallow, DD-PBE0's 36 and 13% too deep, and HISS's within 15%. HSE06's gap of amorphous InGaZnO₄ is 21% under measured ones, and DD-PBE0's and HISS's are 8 to 9% over.", "cell": {"atoms": "In42 Ga14 Zn14 O98", "side_Å": 13.07, "film's_density_g/cm³": 6.27}, "site": "cell 5, site 117 (In3), an O that was chosen at random, apart from its cell's others", "that_O_in_the_perfect_film": {"its_metals_(and_how_many_O_each_has)": "In at 2.05 Å (6 O), In at 2.06 Å (5 O), In at 2.07 Å (5 O)", "Bader_charge_e": -1.27, "electron's_potential_energy_over_the_mean_at_O_eV": 0.25, "atoms_within_3.5_Å_xyz": "O 0.00 0.00 0.00; In 0.72 -1.92 0.02; In -1.81 0.80 0.60; In 1.68 1.19 0.15; O 0.85 -1.45 -2.32; O -2.00 1.52 -1.40; O 2.77 -0.68 -0.54; O 1.88 0.84 2.14; O -2.90 -0.96 -0.05; O -0.96 -2.58 1.38; O 0.47 3.08 0.04; O -2.09 0.11 2.56; O 1.66 -2.17 1.99"}, "cell's_gap_eV": {"r²SCAN": 1.24, "HSE06": 2.33, "DD-PBE0": 3.11, "HISS": 3.23, "HSE06, relaxed": 2.39}, "calculated_static_permittivity_in_the_correction": 13.9, "charges": [{"charge": "+2", "starting_structures": "27, of which 2 went to another place or bonding", "film's_change": {"furthest_move": "In by 1.11 Å", "move_over_0.5_Å": "1 In", "bonds_made": "2 In–O and 1 Zn–O"}, "atoms_within_3.5_Å_xyz": "In 0.85 -2.04 0.02; In 1.96 1.44 0.32; O 0.73 -1.43 -2.09; O 2.61 -0.61 -0.44; O -1.96 1.44 -1.30; O 1.64 0.76 2.17; O -0.88 -2.44 1.23; O 0.51 3.04 0.04; O -3.01 -0.88 -0.05; In -2.85 1.15 0.64; O -2.15 0.25 2.44; O 1.73 -2.21 1.97", "formation_energy_eV": {"r²SCAN": 3.19, "HSE06": 3.44, "DD-PBE0": 4.16, "HISS": 4.68, "HSE06, relaxed": 3.51}, "of_which_the_images'_correction_in_r²SCAN_eV": 0.4, "a_lower_form_one_hop_away": {"hop": "the vacancy moves", "barrier_in_r²SCAN_eV": 0.69, "formation_energy_eV": {"r²SCAN": 2.67, "HSE06": 2.86, "DD-PBE0": 3.57, "HISS": 3.94, "HSE06, relaxed": 2.9}}}, {"charge": "+1", "starting_structures": "4, of which 2 gave electrons to the conduction band", "no_form": "Its form gave its electrons to the conduction band at the full cutoff."}, {"charge": "0", "starting_structures": "27", "trapped_electrons": {"of_the_highest_filled_level": "In with 4 O has 13% (and gains 0.47 e), In with 4 O has 12% (and gains 0.45 e), In with 5 O has 9% (and gains 0.29 e)", "closest_of_those_metals": "In–In at 3.01 Å, against 3.54 in the perfect film"}, "film's_change": {"furthest_move": "In by 0.40 Å"}, "atoms_within_3.5_Å_xyz": "In -1.42 0.71 0.55; In 1.53 1.10 0.12; In 0.74 -1.87 0.04; O -1.75 1.41 -1.50; O 0.79 -1.37 -2.23; O 2.75 -0.69 -0.52; O 1.83 0.80 2.12; O -2.81 -0.88 -0.01; O -0.93 -2.58 1.34; O 0.48 3.10 0.04; O -1.85 0.08 2.54; O 1.66 -2.17 2.00", "trapped_electrons'_Kohn–Sham_level_eV": {"r²SCAN": -0.62, "HSE06": -1.19, "DD-PBE0": -1.92, "HISS": -1.73, "HSE06, relaxed": -1.25}, "formation_energy_eV": {"r²SCAN": 3.46, "HSE06": 3.25, "DD-PBE0": 3.29, "HISS": 3.76, "HSE06, relaxed": 3.25}}], "level_(+2/0)_from_the_conduction_edge_eV": {"r²SCAN": 0.13, "HSE06": -0.1, "DD-PBE0": -0.44, "HISS": -0.46, "HSE06, relaxed": -0.13}, "that_level_with_the_lower_forms_one_hop_away_eV": {"r²SCAN": 0.39, "HSE06": 0.2, "DD-PBE0": -0.14, "HISS": -0.09, "HSE06, relaxed": 0.18}, "stable_charge_at_the_conduction_edge,_before_any_hop": {"r²SCAN": "+2", "HSE06": "0", "DD-PBE0": "0", "HISS": "0", "HSE06, relaxed": "0"}, "those_methods_agree_on_it": false, "notes": ["In HSE06 and relaxed HSE06, the other charge is the stable one after that hop."], "note_on_the_runs": "A run of rough relaxations has up to four, with the time of all and the steps of the longest.", "run_times": ["rough r²SCAN relaxations of a search, in our DFT code, 19 runs (167 to 168 atoms): 42 to 467 s each on 8 vCPUs (AMD EPYC).", "relaxations with a learned potential, and not DFT, 2 runs (167 atoms): 6 to 7 s each on one shared H100.", "r²SCAN relaxation and single point, in our DFT code, 4 runs (167 to 168 atoms): 232 to 706 s each on 8 vCPUs (AMD EPYC).", "single points in HSE06, DD-PBE0, HISS, with the search for lower states, in our DFT code, 4 runs (167 to 168 atoms): 41 to 77 s each on one H200.", "HSE06 relaxation and single point, in our DFT code, 4 runs (167 to 168 atoms): 20 to 41 s each on one H200.", "rough r²SCAN relaxations of a search, in our DFT code, 2 runs (167 atoms): 259 to 336 s each on 4 vCPUs (AMD EPYC).", "the molecule O₂ in each method, in our DFT code (2 atoms): 46 s on one H200.", "r²SCAN force constants by finite differences, in our DFT code (168 atoms): 201 s on 8 vCPUs (AMD EPYC).", "single points in r²SCAN, HSE06, DD-PBE0, HISS, with the search for lower states, in our DFT code (168 atoms): 120 s on one H200.", "single points in HSE06, with the search for lower states, in our DFT code (168 atoms): 38 s on one H200."]}